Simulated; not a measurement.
{"formula": "La4CoSb", "space_group": "P2_1/m", "property": "relaxed structure and formation energy", "method": {"name": "r²SCAN", "program": "dft", "known_error": "On alloys and other crystals with few anions or none in our tests, it missed measured formation enthalpies by 0.05 eV per atom and volumes by 1.5% on average. Its competing phases and elements may have used any of our builds. Put on one zero, their energies agreed within 0.13 meV per atom in nine of ten, but about one magnetic run in fifty ended in another state."}, "notes": ["A learned potential took the relaxation's first steps, and DFT finished it. No distortion of lower symmetry was looked for, except any that an order of spins or orbitals brings, so the crystal may be unstable against one.", "The values with spin–orbit coupling rest on a further run, with no atom moved and the spins started along c. All the others leave it out.", "The hull is built from a list of measured and predicted phases of these elements, in the same method. Most of those were relaxed by a learned potential and then loosely by DFT, which in a few left the potential's cell as it was.", "In our tests the cohesive energies of 22 transition metals missed by 0.4 eV per atom on average, and a compound carries its elements' errors in proportion.", "The states at the Fermi level are averaged over about 0.1 eV.", "A label such as La1 counts that element's sites, in the structure's order.", "The formation energy is relative to double hcp La, ferromagnetic fcc Co (lower in r²SCAN than its usual form) and rhombohedral Sb.", "Our list of phases has no other structure of this formula, so none was compared.", "r²SCAN puts the magnetic metals Cr, Fe and Co too low in energy beside many of their compounds, so one that has been made can seem unstable, most of all where that element is among its competing phases. In our tests, the formation energies of CoSb, Co₂P, Zr₂Co, HfCo₂, FeGe, FeSi and Cr₃Si lay about 0.1 to 0.2 eV per atom above measured ones, but those of Pt's alloys with Cr or Fe (CrPt₃, FePt, FePt₃ and Fe₃Pt) lay about as far below."], "caution": "Some of these results are doubtful; see the notes after them.", "values": {"formation_energy_eV_per_atom": -0.499, "energy_above_hull_meV_per_atom": 79, "cohesive_energy_eV_per_atom": 4.33, "band_gap_eV": 0.0, "states_at_fermi_level_per_eV_per_atom": 0.66, "unenhanced_sommerfeld_coefficient_mJ_per_K2_per_mol_of_atoms": 1.57, "density_g_per_cm3": 6.52, "volume_Å3_per_atom": 31.28, "magnetic_order": "antiferromagnetic", "kind_of_order_is_decided_in_this_method": true, "net_moment_μB_per_formula_unit": 0.0, "formation_energy_with_spin_orbit_eV_per_atom": -0.5, "band_gap_with_spin_orbit_eV": 0.0, "states_at_fermi_level_with_spin_orbit_per_eV_per_atom": 0.66, "dimensions_of_bonding": 3, "is_polar": false, "nearest_neighbours_Å": {"La–Co": 2.5, "La–Sb": 3.34}, "neighbours": {"La1": "1 Co at 2.78 Å, 1 Sb at 3.34 Å and 9 La at 3.73 to 3.90 Å", "La2": "1 Co at 3.09 Å, 4 Sb (1 at 3.34, 2 at 3.61 and 1 at 3.62 Å) and 5 La (2 at 3.71, 1 at 3.87 and 2 at 3.93 Å)", "La3": "2 Co at 2.50 and 3.03 Å (99° apart), 2 Sb at 3.41 and 3.46 Å and 8 La at 3.50 to 3.93 Å", "Co": "6 La at 2.50 to 3.09 Å [distorted trigonal prism]", "Sb": "9 La at 3.34 to 3.62 Å"}, "lowest_mixture_of_other_formulas": [{"formula": "La5CoSb2", "space_group": "Pbam", "share_of_atoms": 0.667, "formation_energy_eV_per_atom": -0.841, "structure_is_by_analogy": true}, {"formula": "La4Co", "space_group": "I4_1/amd", "share_of_atoms": 0.278, "formation_energy_eV_per_atom": -0.05, "structure_is_from": "Alexandria"}, {"formula": "LaCo", "space_group": "P6_3/mmc", "share_of_atoms": 0.056, "formation_energy_eV_per_atom": -0.07, "structure_is_from": "our own calculations"}], "energy_above_that_mixture_meV_per_atom": 79}, "structure": {"cell": {"a": 6.36, "b": 7.049, "c": 8.452, "beta": 97.88}, "sites": [["La", "2e", 0.0712, 0.25, 0.0574], ["La", "2e", 0.8332, 0.25, 0.611], ["La", "4f", 0.4081, 0.4983, 0.7884], ["Co", "2e", 0.6446, 0.25, 0.9286], ["Sb", "2e", 0.2784, 0.25, 0.4419]], "relaxed_in": "r²SCAN", "before_relaxation": {"source": "a calculated one from the Alexandria database", "space_group": "P2_1/m", "cell": {"a": 6.378, "b": 6.994, "c": 8.402, "beta": 95.89}, "sites": [["La", "2e", 0.0762, 0.25, 0.0672], ["La", "2e", 0.8358, 0.25, 0.6116], ["La", "4f", 0.4042, 0.5007, 0.7882], ["Co", "2e", 0.6644, 0.25, 0.9291], ["Sb", "2e", 0.2874, 0.25, 0.4465]]}}, "notes_on_the_results": {"notes": ["Only some starts reach its moments, and DFT often gives such a metal moments that the real one lacks, so this one's may not be real."]}, "run_times": {"relaxation_and_ground_state": ["The learned potential PET-OMat, first guess at the structure, which DFT may not use (12 atoms): 9 s on 4 vCPUs (Intel Xeon).", "r²SCAN single point, 2 runs (12 atoms): 57 s (120 k-points, light settings) and 74 s (36 k-points, spin-polarised) on 4 vCPUs (Intel Xeon).", "r²SCAN single point, 12 runs: from 12 s (12 atoms, 240 k-points) to 3.0 min (12 atoms, 120 k-points, spin-polarised, light settings) on 16 vCPUs, summing to 8.6 min.", "r²SCAN relaxation, 3 runs (12 atoms): from 15 s (112 k-points, 5 steps) to 1.9 min (120 k-points, spin-polarised, 7 steps) on 16 vCPUs, summing to 3.2 min.", "r²SCAN single point with band energies (12 atoms, 240 k-points, bands at 208 k-points, spin-polarised): 4.5 min on 16 vCPUs (Intel Xeon).", "r²SCAN single point with density of states (12 atoms, 54 k-points, 432-point k-mesh for the density of states, spin-polarised): 41 s on 16 vCPUs (AMD EPYC).", "r²SCAN+SOC single point with density of states (12 atoms, 54 k-points, 432-point k-mesh for the density of states): 6.4 min on 16 vCPUs (Intel Xeon).", "Together these used 6.4 vCPU-hours."]}}